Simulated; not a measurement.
{"formula": "Sc3GaO", "space_group": "Cmcm", "property": "optical response and colour of a metal", "method": {"name": "r²SCAN", "program": "dft", "known_error": "In our tests on 21 metals, its reflectance near 633 nm missed the measured one by 4 percentage points in the median, but by 19 to 28 in copper, TiN and AuAl₂, and in an earlier test by 38 in VN."}, "notes": ["The spectrum is that of independent particles, without local fields or spin–orbit coupling. The free electrons' damping isn't calculated, but taken as 0.1 eV. The transitions between bands are smeared by 0.1 eV, and their lifetimes, which would smooth peaks and dips, are left out.", "A reflectance is a flat surface's at normal incidence, and the colour is that of its mirror reflection in daylight. They and ε are means over polarisations. The film is free-standing and has that mean ε, and the sunlight is AM1.5G. The sphere is far smaller than the wavelength, and a value for a range is a mean over photon energy.", "The lowest plasmon is taken as the first energy at which ε₁ rises through zero with an ε₂ under 2, or under 5 if that zero is sharp. The strongest peak of energy loss can lie far higher. Over 8 eV ε₁ often grazes zero, so the plasmon can be many eV wide, and another zero could have counted. Its energy hasn't been tested against measurement."], "structure": {"cell": {"a": 3.355, "b": 11.376, "c": 8.724}, "sites": [["Sc", "4c", 0, 0.0457, 0.25], ["Sc", "8f", 0, 0.3732, 0.0462], ["Ga", "4c", 0, 0.7455, 0.25], ["O", "4a", 0, 0, 0]], "relaxed_in": "r²SCAN", "starting_structure": "a calculated one from the Alexandria database"}, "values": {"unscreened_plasma_energy_of_free_electrons_eV": 3.26, "least_unscreened_plasma_energy_over_polarisations_eV": 1.85, "polarisation_of_plasmon_and_onset": "along a", "lowest_plasmon_eV": 14.3, "interband_onset_eV": null, "reflectance_percent": {"450 nm": 43, "550 nm": 44, "633 nm": 44, "650 nm": 44}, "permittivity_at_633_nm": {"ε1": 3.1, "ε2": 13}, "interband_ε2": {"0.5 eV": 31, "0.75 eV": 23, "1 eV": 19, "1.25 eV": 16, "1.5 eV": 15, "2 eV": 13, "3 eV": 9.1, "5 eV": 7.2}, "colour_CIELAB": {"L*": 72, "a*": 0, "b*": 1, "C*": 1}, "sunlight_absorbed_by_an_opaque_piece_percent": 51, "daylight_through_a_10_nm_film_percent": 34, "width_of_hyperbolic_range_eV": 0.0, "absorption_of_a_small_sphere_in_water_um2_per_um3": {"400 to 700 nm": 20, "700 to 1350 nm": 7.8}, "mean_interband_ε2_from_800_to_2500_nm": 20}, "ground_state": {"method": "r²SCAN", "program": "dft", "energy_above_hull_meV_per_atom": 0, "magnetic_order": "none"}, "notes_on_the_results": {"notes": ["The free electrons' plasma energy is 3.26 eV (4.9 along a, 1.9 along b and 2.1 along c). The plasmon is given for light polarised along a, where the crystal conducts best. That polarisation's ε₁ first rises through zero at 1.97 eV, but with an ε₂ of 8.8 that is too damped to count as a plasmon. The lowest zero that is sharp, or has little loss, is the plasmon at 14.30 eV.", "For light polarised along a, the ε₂ of the transitions between bands is already over 1 at 0.3 eV, the lowest energy that is looked at, so no onset is given. A clear window, in which it stays under 1 just above the plasmon, is looked for only where the plasmon lies under 5 eV.", "At 633 nm, by axis, ε is −0.13 + 8.8i along a, 5.2 + 16i along b and 4.1 + 15i along c. Depending on the polarisation, it reflects 40% along a, 46% along b and 45% along c, a contrast of 5 points by the unrounded values.", "Between 0.5 and 5 eV, a small sphere of it in water absorbs with its most prominent peak at 4.20 eV, where its cross-section for each volume is 51 μm² per μm³ and ε is −1.5 + 5.8i for the polarisation that absorbs most. The sphere's plasmon needs ε₁ near −3.5 and a small ε₂.", "From 0.54 eV to 1.96 eV, ε₁ is negative for one polarisation and positive for another, and that is the widest of several such stretches. But to count as hyperbolic it has to be larger in size than ε₂ in both, and no such range is 0.05 eV wide. Within that stretch it comes nearest at 1.25 eV, where ε is −6.8 + 14i along a, 7.1 + 15i along b and −2.0 + 19i along c."]}, "run_times": {"this_property": ["r²SCAN single point with independent-particle optics (10 atoms, 432 k-points, 80 empty bands): 36 min on 4 vCPUs (AMD EPYC)."]}}